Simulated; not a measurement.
{"formula": "Hf2CrB6", "space_group": "P6/mmm", "property": "magnetocrystalline anisotropy and orbital moments", "method": {"name": "r²SCAN with spin–orbit coupling, in the projected form, by second variation, summed by tetrahedra", "program": "dft", "known_error": "On 20 ferromagnetic metals in our tests, given their measured structures and orders, it had the measured easy direction for 16 and the anisotropy constant within a factor of two for 10, but another order can reverse its sign. r²SCAN has no unique form for spins that can tilt. On 60 random magnets with small cells, in the DFT code but with smearing, older PAW data and coarser k-meshes, the spin–orbit part in its multicollinear form, which we trust less, differed from the projected form's by a median of 21%, and had the other sign for 6. In the projected form, second variation came within 10% of self-consistent runs for 56 of the 58 of those that had both."}, "notes": ["With so heavy an element, second variation can be a third off a self-consistent result.", "The anisotropy is for 0 K, and includes the dipolar energy. We haven't tested the orbital moments against measurements.", "The remaining notes are on the crystal's structure and ground state.", "r²SCAN puts the magnetic metals Cr, Fe and Co too low in energy beside many of their compounds, so one that has been made can seem unstable, most of all where that element is among its competing phases.", "r²SCAN can give a metal moments that are too large, or that the real one lacks, and can choose the wrong order."], "values": {"anisotropy_constant_MJ_per_m3": -0.35, "anisotropy_energy_meV_per_magnetic_atom": -0.18, "easy_plane_at_right_angles_to": "c", "direction_is_clear_of_the_k_point_error": true, "field_that_turns_it_out_of_the_plane_T": 2.9, "spin_magnetisation_T": 0.31, "orbital_moments_μB": {"spins along c": {"Hf": -0.003, "Cr": 0.035}, "spins along a": {"Hf": -0.005, "Cr": 0.004}}}, "structure": {"cell": {"a": 5.343, "c": 3.394}, "sites": [["Hf", "2c", "1/3", "2/3", 0], ["Cr", "1a", 0, 0, 0], ["B", "6k", 0.329, 0, 0.5]], "relaxed_in": "r²SCAN", "starting_structure": "a guess, made by putting other elements into a known structure and scaling its cell"}, "ground_state": {"method": "r²SCAN", "program": "dft", "energy_above_hull_meV_per_atom": 57, "magnetic_order": "ferromagnetic"}, "notes_on_the_results": {"notes": ["Spin–orbit coupling is added to the collinear state by second variation. In r²SCAN the spin moments within atomic spheres are Cr 2.31 μB.", "The spins lie in the plane at right angles to c. Along c they cost 0.184 meV per magnetic atom more, so K = −0.352 MJ/m³, to within about 0.034 from the k-points and how they are summed.", "In meV per magnetic atom, the energy along a less that along c is made of −0.201 from spin–orbit coupling in second variation with smearing, −0.001 from removing the smearing and +0.018 from the dipolar fields between the atoms (without a sample's shape). Half the change in each element's spin–orbit energy is Hf +0.040, Cr −0.250, B −0.001. That splits what two elements cause together equally between them, and would add up to the first part if second order were exact.", "Orbital moments are means over a site's atoms, projected on orthogonalised (Löwdin) atomic orbitals, in second variation, and positive where parallel to the atom's spin.", "As a magnet it has no easy axis, and so no magnetic hardness.", "The dipolar part is summed over the spin density of the run without spin–orbit coupling. It leaves out each atom's field on itself, taking an atom to be all the points that lie nearest to it. With touching spheres as the atoms, it would be +0.017 meV per magnetic atom, in place of +0.018.", "In its projected form, r²SCAN sees the spin density only along the direction that is being tested, so a tilt of the spins away from that direction has no exchange field.", "The finest k-mesh has 14,553 points. The directions' energies are summed on it by tetrahedra, which have no smearing but converge more slowly with the k-mesh. The density, the spin and orbital moments and the elements' shares have a Gaussian smearing of 0.1 eV. The PAW data and the cutoff, of 528 eV, are the defaults of the DFT code."]}, "run_times": {"this_property": ["r²SCAN single point (9 atoms, 539 k-points, spin-polarised): 14 s on 4 vCPUs (Intel Xeon).", "NumPy and SciPy, dipolar sum over the spin density: 4 s on 4 vCPUs (Intel Xeon).", "r²SCAN single point with force-theorem magnetic anisotropy, continued from the converged state, 2 runs (9 atoms, 539 k-points, spin-polarised): 1.8 min (4,312-point k-mesh for the non-self-consistent bands) and 3.7 min (14,553-point k-mesh for the non-self-consistent bands) on 4 vCPUs (Intel Xeon).", "Together these used 23 vCPU-minutes."]}}